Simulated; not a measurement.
{"formula": "La2MgRuC", "space_group": "P4/mmm", "property": "plasma frequency and Fermi velocity", "method": {"name": "r²SCAN", "program": "The DFT code and BoltzTraP2 26.3.1", "known_error": "In our tests on 28 metals, its plasma frequencies missed the measured ones by 13% in the median and were mostly too high, most of all in the magnets Fe and FeSn, at 1.7 and 2.6 times the measured."}, "notes": ["BoltzTraP2 interpolated the bands from 420 irreducible k-points. The sums over the Fermi surface are at 300 K, without spin–orbit coupling. The plasma frequency is Drude's, unscreened. All electrons are taken to have one mean free path λ, which isn't calculated. Correlations that make electrons heavier are left out."], "structure": {"cell": {"a": 5.418, "c": 3.933}, "sites": [["La", "2e", 0, 0.5, 0.5], ["Mg", "1a", 0, 0, 0], ["Ru", "1c", 0.5, 0.5, 0], ["C", "1d", 0.5, 0.5, 0.5]], "relaxed_in": "r²SCAN", "starting_structure": "a calculated one from the Alexandria database"}, "values": {"plasma_frequency_eV": 3.58, "rms_fermi_velocity_1e5_m_per_s": 4.59, "resistivity_times_mean_free_path_1e-16_ohm_m2": 19.4, "lowest_plasma_frequency_eV": 3.39, "highest_plasma_frequency_eV": 3.93, "resistivity_times_mean_free_path_along_best_axis_1e-16_ohm_m2": 16.8, "resistivity_times_mean_free_path_along_worst_axis_1e-16_ohm_m2": 21.0}, "ground_state": {"method": "r²SCAN", "program": "dft", "energy_above_hull_meV_per_atom": 74, "magnetic_order": "none"}, "notes_on_the_results": {"notes": ["The plasma frequency is 3.39 eV in the ab plane and 3.93 along c, with a root mean square of 3.58. On their own k-mesh, these sums have 0.54 states per eV and atom at the Fermi level.", "The resistivity times λ is 21.0 × 10⁻¹⁶ Ω m² in the ab plane and 16.8 along c, with a harmonic mean of 19.4."]}, "run_times": {"this_property": ["r²SCAN single point with band energies, 4 runs (5 atoms, 350 k-points): from 11 s (bands at 74 k-points) to 20 s (bands at 320 k-points) on 4 vCPUs (AMD EPYC), summing to 60 s.", "r²SCAN single point with band energies (5 atoms, 350 k-points, bands at 420 k-points): 7 s on 16 vCPUs (AMD EPYC).", "BoltzTraP2, band interpolation and Boltzmann transport, 3 runs (5 atoms, 5 bands): from 4 s (74 irreducible k-points) to 5 s (420 irreducible k-points) on 4 vCPUs (Intel Xeon), summing to 13 s.", "Together these used 6.7 vCPU-minutes."]}}